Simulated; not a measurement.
{"step": "HI* → H* + I*", "covered_by": "F*, 12 in the cell, or 7.8 a nm²", "face": "NbSi₂(10-12)", "about": "Part of a network of reactions for the thermal atomic layer deposition of NbSi2 on itself. The slab was cut from the crystal at rev-vdW-DF2's lattice (a = 4.810, c = 6.607 Å), and is 7.6 Å thick, with its lowest 52% of atoms held and Si outermost. In rev-vdW-DF2 it had the lowest surface energy, by only 1 to 3%, of 24 endings of 6 low-index faces that aren't polar, each in its smallest cell, at chemical potentials midway between those of the film's equilibria with its two neighbouring solids. In rev-vdW-DF2's tests of this slab with Cl, CO and an adatom, a finer k-mesh than the energies' moved an energy of adsorption by up to 0.006 eV (0.5%), a wider cell (where the site was the same) by 0.01 eV (1.0%), and more held layers by 0.03 eV (2.5%), where the percentages are of those energies' mean size.", "method": "Plane-wave PAW DFT in our DFT code. rev-vdW-DF2 made the structures and vibrations, from starts that learned potentials proposed, and r²SCAN+rVV10, optB88-vdW and RPBE are single points on those structures. optB88-vdW is close kin to rev-vdW-DF2, so their agreement shows little. RPBE has no dispersion, so it binds large fragments too weakly, to the slab and to each other. A star marks what is adsorbed. Energies are electronic, with no zero-point energy unless they say so. PET-MAD ran with D3 dispersion. The slab is Nb27Si60, with its lowest 45 atoms held, in a cell of 1.53 nm² by 25 Å, with a dipole correction. Its k-mesh is 2×2 shifted for structures and 3×3 shifted for energies, which are extrapolated from a Gaussian smearing of 0.2 eV. Each energy had a search for lower electronic states. rev-vdW-DF2's also tested for a magnet, and the other methods have spin only where it found one. In a bond or a structure the slab's atoms are marked (s) and the layer's (l), and z is from the slab's highest atom under the layer alone. Atoms count as bonded within 1.22 times the sum of their covalent radii plus 0.1 Å, and hollows of different stacking aren't told apart. Wavenumbers are with the slab held still, so by the reduced mass the stretch of a bond to one of its atoms is too low, by up to about half where that atom is much the lighter. The layer is held still too, so the stretch of a heavy atom's bond to one of its light atoms can be several times too low. The layer's copies are spectators, and whatever the equation names is added to them. Every structure has that same count, which stay whole on the slab but are arranged anew, and its energy is taken against the layer alone, as its own search arranged it, which needn't be the lowest way. What is added can squeeze the spectators into the rest of a small cell, which can cost more than on a wide face at this coverage. Only a metal atom that is added, bare or in a complex, may bond to spectators, and not if one of its ligands is their like. Any other bond to one counts as another species, and so as another step. Whether such a layer would form, or last at a process's temperature, isn't tested here. Each reactant and product is at its lowest found, in a cell of its own with the whole layer.", "the_layer_alone_in_rev-vdW-DF2": {"copies_by_their_bonds": {"F to 1 Nb and 1 Si": 6, "F to 1 Si": 6}, "it_rebuilds_the_face": "It moves atoms of the slab by up to about 1.1 Å."}, "search": "The learned potential PET-MAD began 18 scans and 40 guesses with the bonds half made, tried tops in 112 further arrangements of the spectators, and refined the lowest. DFT tried 2 of its lowest paths, and a lower one may exist. Moves between sites, of the spectators too, are taken to be faster than the step.", "known_errors": ["Against 15 barriers of small molecules on Ru, Rh, Ir and NiAl, derived from measurements (three are those of functionals that match molecular beams, one of them RPBE), the mean absolute error was 0.41 eV (46% of the mean size) in rev-vdW-DF2, 0.50 (55%) in r²SCAN+rVV10, 0.35 (39%) in optB88-vdW and 0.16 (18%) in RPBE. On average rev-vdW-DF2 put the 7 from the gas 0.56 eV (77%) too low, the 5 splittings on the surface 0.29 eV (31%) too low and the 3 recombinations 0.28 eV (22%) too high. In rev-vdW-DF2, 29 differences between them of over 0.2 eV (0.87 on average) were 58% off, and 86% had the right sign. So rev-vdW-DF2 missed our pass mark (0.2 eV and 25%, with differences under 50% off and 85% right in sign). RPBE met it. Trends between faces are barely tested. No measured case had a halogen, a precursor or a large ligand, or was on Mo or a silicide.", "That check is of clean faces. Among spectators only two values were checked, water's binding among O on Ru and CO's barrier to burning among O on Rh (with 0.44 of a layer, against the measured 0.5), and the mean absolute error was 0.18 eV (20% of the mean size) in rev-vdW-DF2, 0.33 (37%) in r²SCAN+rVV10, 0.18 (21%) in optB88-vdW and 0.27 (30%) in RPBE. These are too few for a pass.", "A lower arrangement may exist. A fragment that is no step's reactant has seldom had such a start.", "Of 161 random states and tops on covered faces, a search twice as long from another seed found one lower by over 0.1 eV for 29 (18%), by 1.12 eV at most, and only a higher one for 25. It found one for 1 of the 2 that had none.", "In 14 random cases with no spin in the narrower cells, VASP's r²SCAN+rVV10 gave the saddles' heights over their two ends within 0.008 eV of this program's on average (1.0% of their mean size), and 0.04 eV at worst."], "outcome": "The top is a saddle that was converged on DFT's forces, with a negative curvature along its mode. DFT relaxations from its two sides gave the structures before and after it. Those could stop at 0.05 eV/Å, so either may be a shelf and no true minimum.", "top_above_the_reactants_eV": {"covered": {"r²SCAN+rVV10": 0.91, "optB88-vdW": 0.84, "RPBE": 0.8}, "clean": {"rev-vdW-DF2": 0.11, "r²SCAN+rVV10": -0.03, "optB88-vdW": 0.1, "RPBE": 0.17}}, "top_above_the_free_molecule_eV": {"covered": {"r²SCAN+rVV10": 0.32, "optB88-vdW": 0.27, "RPBE": 0.95, "signs": "agree"}, "clean": {"rev-vdW-DF2": -0.27, "r²SCAN+rVV10": -0.42, "optB88-vdW": -0.27, "RPBE": 0.26}}, "top_above_the_products_eV": {"covered": {"r²SCAN+rVV10": 2.21, "optB88-vdW": 2.17, "RPBE": 1.93}, "clean": {"rev-vdW-DF2": 1.87, "r²SCAN+rVV10": 1.92, "optB88-vdW": 1.84, "RPBE": 1.8}}, "reaction_energy_eV": {"covered": {"rev-vdW-DF2": -1.29, "r²SCAN+rVV10": -1.3, "optB88-vdW": -1.33, "RPBE": -1.12, "range": "0.21 eV, 17% of their mean size (0.04 eV without RPBE)", "signs": "agree"}, "clean": {"rev-vdW-DF2": -1.76, "r²SCAN+rVV10": -1.95, "optB88-vdW": -1.74, "RPBE": -1.63}}, "rise_of_the_top_from_the_clean_face_eV": {"r²SCAN+rVV10": 0.74, "optB88-vdW": 0.54, "RPBE": 0.69, "signs": "agree"}, "rates": {"about": "By transition-state theory, at kT/h over the highest in free energy of the top and the two sides, with no tunnelling, diffusion or count of equivalent paths. Where two fragments meet, a constant is per site, and is to be multiplied by both coverages. The adsorbate's atoms vibrate harmonically on a rigid slab, with imaginary modes and those under 50 cm⁻¹ raised to that, which understates the entropy of what is loosely bound. They leave out the layer's own vibrations and the entropy of its arrangements.", "°C": [200, 300, 400], "forward": {"rev-vdW-DF2_zero_point_change_to_the_top_eV": -0.07, "rev-vdW-DF2_prefactor_over_the_top_at_300_°C_per_s": "6.2e+12", "log10_rate_constant_per_s": {"rev-vdW-DF2": [5.2, 6.6, 7.5], "r²SCAN+rVV10": [3.8, 5.4, 6.5], "optB88-vdW": [4.5, 6.0, 7.0], "RPBE": [4.9, 6.3, 7.3], "range": [1.4, 1.2, 1.0], "range_without_RPBE": [1.4, 1.2, 1.0]}}, "backward": {"rev-vdW-DF2_zero_point_change_to_the_top_eV": -0.08, "rev-vdW-DF2_prefactor_over_the_top_at_300_°C_per_s": "2.4e+13", "log10_rate_constant_per_s": {"rev-vdW-DF2": [-7.8, -4.1, -1.4], "r²SCAN+rVV10": [-9.4, -5.3, -2.5], "optB88-vdW": [-9.0, -5.0, -2.2], "RPBE": [-6.4, -2.9, -0.4], "range": [3.0, 2.4, 2.1], "range_without_RPBE": [1.6, 1.2, 1.1]}}, "from_the_gas": {"about": "Of an ideal gas that is trapped at every collision, and then either leaves or takes this step, on 15 sites a nm². It assumes a free way to where the path begins, which may be a ready hole in the layer, so the real chance may be orders of magnitude lower.", "collisions_per_site_and_s_at_10_Pa": [7100.0, 6500.0, 6000.0], "log10_chance_per_collision_if_the_way_in_is_free": {"rev-vdW-DF2": [-4.7, -4.2, -3.8], "r²SCAN+rVV10": [-5.7, -5.0, -4.5], "optB88-vdW": [-5.1, -4.5, -4.1], "RPBE": [-12.3, -10.5, -9.2], "range": [7.6, 6.3, 5.4], "range_without_RPBE": [1.0, 0.8, 0.7]}}}, "in_rev-vdW-DF2": {"apart": {"HI*": "I to 1 Nb", "H*": "H to 1 Nb and 1 Si", "I*": "I to 1 Nb and 1 Si"}, "along_the_path": {"before": {"eV_against_the_top_on_the_structures_mesh": -0.13, "parting_I1–H2_Å": 1.65, "bonded": "I to 1 Nb"}, "top": {"eV_against_the_top_on_the_structures_mesh": 0.0, "parting_I1–H2_Å": 1.72, "bonded": "I to 1 Nb and 1 Si"}, "after": {"eV_against_the_top_on_the_structures_mesh": -1.35, "parting_I1–H2_Å": 2.94, "bonded": "I to 1 Nb and 1 Si; H to 1 Nb and 1 Si"}}, "at_the_top": {"bonds_to_the_slab_Å": {"I1–Nb(s)": [2.93], "I1–Si(s)": [3.12]}, "own_bonds_Å": {"I1–H2": 1.72}, "bader_charge_e": 0.05, "bader_charges_e": {"I1": 0.11, "H2": -0.06}, "work_function_eV": {"the_layer_alone": 5.63, "with_it": 5.22}, "wavenumbers_cm-1": "305i 41 72 95 249 1519", "to_the_nearest_spectators_Å": ["I1–F(l) 3.36", "I1–F(l) 3.49", "H2–F(l) 3.86"], "structure_Å": "I1 0.00 0.00 1.62; H2 -1.49 -0.84 1.47; Nb(s) 0.59 0.22 -1.23; Si(s) -1.73 -1.05 -0.75; F(l) 3.03 -1.41 1.20; F(l) -1.92 2.69 0.50; F(l) -5.16 -1.23 0.33"}}, "notes": ["In RPBE the reactant lies above the free molecule at this structure, so barriers and rates from that state mean little there."], "doubts": ["The barrier to getting through the layer from the gas has no estimate here, and may be what limits this step."], "notes_on_the_results": {"doubts": ["HI*, with the layer, moves an atom of the slab by about 1.51 Å, so it doesn't simply lie on the face as that was cut.", "H*, with the layer, moves an atom of the slab by about 1.5 Å, so it doesn't simply lie on the face as that was cut.", "I*, with the layer, moves an atom of the slab by about 1.1 Å, so it doesn't simply lie on the face as that was cut.", "The top, with the layer, moves an atom of the slab by about 1.51 Å, so it doesn't simply lie on the face as that was cut.", "The clean face's top moves an atom of the slab by 0.95 Å, so it doesn't simply lie on the face as that was cut."]}, "run_times": ["a search for a fragment's layers with the learned potential PET-MAD (123 atoms): 4,929 s on 16 vCPUs (AMD EPYC).", "anneals by molecular dynamics, and relaxations with a learned potential, and not DFT (99 atoms): 135 s on one shared H100.", "relaxations with a learned potential, and not DFT (99 atoms): 1 s on one shared H100.", "rev-vdW-DF2 relaxation of a slab in our DFT code, 5 runs (99 atoms): 78 to 115 s each on 16 vCPUs (AMD EPYC, Intel Xeon).", "rev-vdW-DF2 single point on a slab in our DFT code, with a search for lower electronic states, 4 runs (99 to 101 atoms): 32 to 807 s each on 16 vCPUs (AMD EPYC, Intel Xeon).", "a search for a fragment's poses with the learned potential PET-MAD (89 atoms): 140 s on 16 vCPUs (AMD EPYC).", "a search for a step's saddles with the learned potential PET-MAD, 2 runs (89 to 101 atoms): 803 to 1,411 s each on 16 vCPUs (AMD EPYC, Intel Xeon).", "a search for a fragment's poses among spectators with the learned potential PET-MAD (101 atoms): 686 s on 16 vCPUs (AMD EPYC).", "rev-vdW-DF2 search for a saddle and its ends in our DFT code, with the learned potential PET-MAD choosing the steps (101 atoms): 2,669 s on 16 vCPUs (Intel Xeon).", "r²SCAN+rVV10 single point on a slab in our DFT code, with a search for lower electronic states, 2 runs (99 to 101 atoms): 131 to 293 s each on 16 vCPUs (AMD EPYC, Intel Xeon).", "optB88-vdW single point on a slab in our DFT code, with a search for lower electronic states, 2 runs (99 to 101 atoms): 56 to 66 s each on 16 vCPUs (AMD EPYC).", "RPBE single point on a slab in our DFT code, with a search for lower electronic states, 2 runs (99 to 101 atoms): 45 to 130 s each on 16 vCPUs (AMD EPYC, Intel Xeon).", "rev-vdW-DF2 force constants of an adsorbate by finite differences in our DFT code (101 atoms): 163 s on 16 vCPUs (AMD EPYC)."]}